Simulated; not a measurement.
{"title": "Co-reactant's ligand exchange, on β-Si₃N₄(0001) with 6.0 NH₂ and 6.0 NH per nm²: first Si₃H₈ binds at N–H and loses SiH₃ as SiH₄; and in this step NH₃ replaces the grafted group's SiH₃ with NH₂, releasing SiH₄", "sort": "co-reactant's ligand exchange", "process": "Steps of this sort occur in a co-reactant's half-cycle of atomic layer deposition. These molecules and this surface are one of many combinations that were calculated for comparison, and need not be a working process.", "equation": "N–SiH₂(SiH₃)* + NH₃ → N–SiH₂(NH₂)* + SiH₄", "notation": "A star marks what is bound to the surface. The atoms before a grafted atom count the surface's hydrogens that its ligands have taken, and it may be bonded to more. SiH₃ is silyl.", "surface": "β-Si₃N₄(0001) with 6.0 NH₂ and 6.0 NH per nm², carrying the product of N–H* + Si₃H₈ → N–SiH₂(SiH₃)* + SiH₄. Its Si atom is bonded to one NH of the face's own", "molecules": ["Si₃H₈, trisilane", "NH₃, ammonia", "SiH₄, silane"], "series": [{"series": "on several surfaces: first Si₃H₈ binds at X–H and loses SiH₃ as SiH₄; and in this step NH₃ replaces the grafted group's SiH₃ with NH₂, releasing SiH₄", "what_changes": "the surface", "here": "β-Si₃N₄(0001) with 6.0 NH₂ and 6.0 NH per nm²"}, {"series": "on β-Si₃N₄(0001) with 6.0 NH₂ and 6.0 NH per nm²: first SiH₂L₂ binds at N–H and loses L as HL; and in this step NH₃ replaces the grafted group's L with NH₂, releasing HL", "what_changes": "the ligand L", "here": "SiH₃"}], "method": {"slab": "The slab was cut from the bulk crystal, with five atomic planes. Its lowest layers are held at the bulk's places, and their cut bonds are capped with H. Its top was annealed with the learned potential PET-MAD-S 1.6, and r²SCAN+rVV10 then chose among several forms. The cell has r²SCAN+rVV10's own lattice constants. The crystal's own narrow channels run straight through the slab, to its held back. For this record DFT relaxed all but the 60 held atoms of the slab's 165 (Si₄₇N₆₉H₄₉), in a periodic cell of 13.16 by 13.16 Å at 120° (1.50 nm²) that is 25 Å high. Any DFT that went into making the slab beforehand, as for its lattice constants, was done in our DFT code, another plane-wave PAW code.", "dft": "Plane-wave PAW DFT in VASP 6.6.1, with a cutoff of 500 eV, the Γ point alone, Gaussian smearing of 0.01 eV and a dipole correction. Each gas is one molecule in a box, at the same cutoff. The PAW datasets are VASP's H_GW, N_GW_new and Si, whose projectors are applied in real space on slabs. Structures were converged on r²SCAN+rVV10's own forces, to 0.03 eV/Å unless a doubt says otherwise, by our optimiser, in which a learned potential only chooses the next point. Each energy is then a single point from a fresh start, with its total moment held at a whole number. Where a closed shell on a slab had orbitals that polarise easily, or a narrow gap, a start with opposed moments was tried too, and a triplet if that won, if the gap was narrow or, in r²SCAN+rVV10, if one atom had filled and empty levels close together. A molecule with a small gap was tried at other total moments. Other methods began from r²SCAN+rVV10's moments, and on a slab kept an open shell's total. The lowest state is given, and that search can miss a lower one. The values in HSE06-D3(BJ), rev-vdW-DF2 and RPBE are such single points on r²SCAN+rVV10's structures, and not those methods' own minima or saddles. RPBE has no dispersion term, so can put a state that dispersion binds, as it does a large adsorbed molecule, far too high. Short launches in RPBE start each run, seed its spins, and print the charges of r²SCAN+rVV10's orbitals, which they then hold still. Their energies and forces, of which VASP can warn, aren't used.", "search": "Paths were searched with the potential PET-MAD (PET-MAD-S 1.6, learned from r²SCAN without spin), with D3(BJ) added. From 3 choices of reacting atoms it relaxed 239 poses with the bonds half made, tried to climb from 40 of them to saddles, and drove the bonds from 20 other starts, and found 17 paths, repeats included. The choices were of these sorts: at the grafted Si, with the molecule's hydrogen going straight to the SiH₃; at the grafted Si, with the molecule's proton passed on by an NH₂ bonded to one Si; at the grafted Si, with the molecule's proton passed on by an NH bonded to two Si. A second learned potential made 147 further searches for saddles and relaxed 200 poses of the adsorbed gas. The path that is given began as the second potential's proposal. 8 of the lowest paths were then tried in DFT. The record gives one that runs downhill from the gas if there is one, and otherwise the lowest, preferring those without side reactions. Each saddle has a negative curvature in DFT, and was followed down on both sides. A lower path, or another reaction altogether, may exist. Any barrier between the gas and the path's start wasn't searched for in DFT.", "clusters": "A value “on a cluster” is the slab's in HSE06-D3(BJ), plus the named method's less HSE06-D3(BJ)'s on H10N2Si2, which is cut from each structure around the reacting atoms, with H on its 1 cut bonds. A gas is its own cluster. Those runs are PySCF's, all-electron and scalar-relativistic (X2C), with density fitting and no counterpoise correction. The functionals are in x2c-TZVPPall with added diffuse functions, and the VV10 and rVV10 terms are evaluated on densities that were converged without them. CCSD(T) is on restricted Hartree–Fock orbitals in x2c-TZVPPall, with a frozen core, and without the empty natural orbitals that MP2 and HSE06 hardly fill. MP2 adds those orbitals and the step to x2c-QZVPPall with diffuse functions, without extrapolating. Whatever the cluster leaves out, such as most of a molecule's binding by dispersion, stays the hybrid's. As a test of the cut, the change from r²SCAN+rVV10 to HSE06-D3(BJ) in the barrier differs by 0.02 eV between cluster and slab, or 2% of that value. In six other cases, ωB97M-V's values on a cluster lay a mean 0.07 eV (6%) from its values on the whole slab in our DFT code, mostly binding more, and 0.19 eV (25%) for one adsorption.", "zero_point_terms": "They are harmonic, from the vibrations of 13 atoms at and around the reacting bonds, with all the others held. Each is for r²SCAN+rVV10's own states, and needn't suit a method whose value is between others. DFT's are from central differences of 0.03 Å, which soften the turning of an X–H, so that a free H₂'s or HF's reads up to about 200i cm⁻¹. "}, "known_errors": ["This sort of step missed our check against measurements. Against 4 measured apparent activation energies, of silanes with silica's OH and of water with Al–CH₃, with zero-point terms added, r²SCAN+rVV10 was off by 0.27 eV on average (31% of their mean size), and too low in 2. On the same structures the error was 0.26 eV (30%) in HSE06-D3(BJ), 0.28 eV (33%) in rev-vdW-DF2, 0.48 eV (56%) in RPBE. Of 5 differences over 0.3 eV between those cases, r²SCAN+rVV10 had the right sign in 3, and was off by 0.45 eV (55%) on average. One reference was measured in supercritical CO₂, and one is our slope through two measured rates. No barrier of a metal precursor, or on a nitride, was checked. As a rough test of energies, one molecule's ligand exchanges in r²SCAN+rVV10 released this share of a whole cycle's measured heat, which includes the film's condensation: 72% for Al₂O₃. These checks, and any counts of repeated searches, are from calculations in our DFT code, another code. On our DFT code's structures for 81 cases, VASP's barriers and energies differed from that code's by a mean 0.016 eV in r²SCAN+rVV10 (1.4% of their mean size), by 0.009 eV or less in HSE06-D3(BJ) and RPBE (under 1%), and by 0.031 eV in rev-vdW-DF2 (3%). In the 38 quickest of 64 cases that were repeated whole, r²SCAN+rVV10's values differed by a median 0.013 eV (1%). But three of those searches ended with another path or site, and had values up to fourfold, or 1.5 eV, apart.", "In 97 random steps of this kind, searched with one potential, a second search with twice the tries found a path more than 0.1 eV lower, or one with no barrier, in 16, where barriers averaged 0.9 eV. Three slower ones hadn't ended, and neither search can find a mechanism that wasn't among its routes.", "In our DFT code, a finer k-mesh moved barriers and reaction energies by under 0.01 eV on average (under 1%), and by 0.17 eV at most.", "Energies are electronic ones, extrapolated to no smearing, with no zero-point, thermal or entropy terms and no spin–orbit coupling. They hold for this slab and coverage, and the slab's size wasn't varied for this case."], "reacting_bonds": {"site_and_mechanism": "at the grafted Si, with the molecule's hydrogen going straight to the SiH₃", "bonds_to_form": ["H167–Si162", "Si159–N166"], "bonds_to_break": ["N166–H167", "Si159–Si162"]}, "outcome": "One saddle was found on the path.", "values": [{"quantity": "barrier", "definition": "The energy of the saddle less that of the adsorbed complex. The path itself starts 0.20 eV above the latter, and no barrier between those two was calculated.", "eV": {"r²SCAN+rVV10": 1.18, "CCSD(T) on a cluster": 1.31, "HSE06-D3(BJ)": 1.14, "rev-vdW-DF2": 1.13, "RPBE": 1.26, "ωB97M-V on a cluster": 1.23}, "agreement": "The slab's 3 methods with dispersion span 0.05 eV, or 4% of r²SCAN+rVV10's value.", "zero_point_term_to_add_eV": {"r²SCAN+rVV10": -0.03}}, {"quantity": "saddle's energy from the gas", "definition": "The energy of the saddle less that of the reactants apart. It's negative where the saddle lies below the gas's level.", "eV": {"r²SCAN+rVV10": 0.82, "CCSD(T) on a cluster": 0.98, "HSE06-D3(BJ)": 0.8, "rev-vdW-DF2": 0.83, "RPBE": 1.4, "ωB97M-V on a cluster": 0.87}, "agreement": "The slab's 3 methods with dispersion agree on the sign, and span 0.03 eV, or 4% of r²SCAN+rVV10's value. RPBE, without dispersion, has the same sign as r²SCAN+rVV10.", "zero_point_term_to_add_eV": {"r²SCAN+rVV10": 0.07}}, {"quantity": "reverse barrier", "definition": "The energy of the saddle less that of the path's end.", "eV": {"r²SCAN+rVV10": 1.6, "CCSD(T) on a cluster": 1.8, "HSE06-D3(BJ)": 1.47, "rev-vdW-DF2": 1.5, "RPBE": 1.55, "ωB97M-V on a cluster": 1.73}, "agreement": "The slab's 3 methods with dispersion span 0.13 eV, or 8% of r²SCAN+rVV10's value.", "zero_point_term_to_add_eV": {"r²SCAN+rVV10": 0.03}}, {"quantity": "largest rise", "definition": "Each method's own largest rise from one state to a later one, between the reactants and the products, among the states that it calculated. In r²SCAN+rVV10 it's from the adsorbed complex to the saddle.", "eV": {"r²SCAN+rVV10": 1.18, "CCSD(T) on a cluster": 1.31, "HSE06-D3(BJ)": 1.14, "rev-vdW-DF2": 1.13, "RPBE": 1.4, "ωB97M-V on a cluster": 1.23}, "agreement": "The slab's 3 methods with dispersion span 0.05 eV, or 4% of r²SCAN+rVV10's value.", "zero_point_term_to_add_eV": {"r²SCAN+rVV10": -0.03}}, {"quantity": "adsorption energy", "definition": "The energy of the adsorbed complex less that of the reactants apart. It's negative where the gas binds, before it reacts. Only places near the reacting sites were searched.", "eV": {"r²SCAN+rVV10": -0.36, "CCSD(T) on a cluster": -0.33, "HSE06-D3(BJ)": -0.34, "rev-vdW-DF2": -0.3, "RPBE": 0.14, "ωB97M-V on a cluster": -0.36}, "agreement": "The slab's 3 methods with dispersion agree on the sign, and span 0.06 eV, or 17% of r²SCAN+rVV10's value. RPBE, without dispersion, has the opposite sign to r²SCAN+rVV10.", "zero_point_term_to_add_eV": {"r²SCAN+rVV10": 0.1}}, {"quantity": "reaction energy", "definition": "The energy of the products apart less that of the reactants apart. It's negative where the step releases energy. The surface after was relaxed from this path's end, and may not be in its lowest form.", "eV": {"r²SCAN+rVV10": -0.57, "CCSD(T) on a cluster": -0.59, "HSE06-D3(BJ)": -0.42, "rev-vdW-DF2": -0.48, "RPBE": -0.37, "ωB97M-V on a cluster": -0.61}, "agreement": "The slab's 3 methods with dispersion agree on the sign, and span 0.15 eV, or 26% of r²SCAN+rVV10's value. RPBE, without dispersion, has the same sign as r²SCAN+rVV10.", "zero_point_term_to_add_eV": {"r²SCAN+rVV10": -0.02}}, {"quantity": "reaction energy before anything leaves", "definition": "The energy of the path's end less that of the reactants apart.", "eV": {"r²SCAN+rVV10": -0.78, "CCSD(T) on a cluster": -0.82, "HSE06-D3(BJ)": -0.67, "rev-vdW-DF2": -0.66, "RPBE": -0.15, "ωB97M-V on a cluster": -0.87}, "agreement": "The slab's 3 methods with dispersion agree on the sign, and span 0.12 eV, or 15% of r²SCAN+rVV10's value. RPBE, without dispersion, has the same sign as r²SCAN+rVV10.", "zero_point_term_to_add_eV": {"r²SCAN+rVV10": 0.04}}, {"quantity": "desorption energy of what leaves", "definition": "The energy of the products apart less that of the path's end. It includes the surface's relaxation afterwards, and no barrier to it was searched for.", "eV": {"r²SCAN+rVV10": 0.21, "CCSD(T) on a cluster": 0.23, "HSE06-D3(BJ)": 0.26, "rev-vdW-DF2": 0.18, "RPBE": -0.21, "ωB97M-V on a cluster": 0.25}, "agreement": "The slab's 3 methods with dispersion agree on the sign, and span 0.08 eV, or 38% of r²SCAN+rVV10's value. RPBE, without dispersion, has the opposite sign to r²SCAN+rVV10.", "zero_point_term_to_add_eV": {"r²SCAN+rVV10": -0.06}}], "rate_constants": {"about": "log₁₀ of rates in s⁻¹ over one saddle at one site, by harmonic transition-state theory. Each takes its method's energies, and r²SCAN+rVV10's quantum vibrations of the atoms that the zero-point terms cover, with those under 50 cm⁻¹ raised to that. The spread is that of the methods with dispersion. It isn't the whole error, since tunnelling, other paths, anharmonic motion and the other atoms' entropy are left out. None is given where a barrier is too low for the theory, or from a molecule that the method binds by under 3kT. They haven't been checked against measurements, and aren't rates of growth or etching.", "tables": [{"of": "From the gas over the saddle. It's for a free site and an ideal gas at 1 Torr, and holds while adsorbed molecules mostly desorb again. None is given where they would mostly fill the site.", "rates": [{"celsius": 100, "log10_per_second": {"r²SCAN+rVV10": -10.6, "CCSD(T) on a cluster": -12.8, "HSE06-D3(BJ)": -10.4, "rev-vdW-DF2": -10.8, "RPBE": -18.4, "ωB97M-V on a cluster": -11.2}, "spread_in_decades": 2.4}, {"celsius": 200, "log10_per_second": {"r²SCAN+rVV10": -8.2, "CCSD(T) on a cluster": -9.9, "HSE06-D3(BJ)": -8.0, "rev-vdW-DF2": -8.4, "RPBE": -14.4, "ωB97M-V on a cluster": -8.7}, "spread_in_decades": 1.9}, {"celsius": 300, "log10_per_second": {"r²SCAN+rVV10": -6.6, "CCSD(T) on a cluster": -8.0, "HSE06-D3(BJ)": -6.4, "rev-vdW-DF2": -6.7, "RPBE": -11.7, "ωB97M-V on a cluster": -7.0}, "spread_in_decades": 1.6}, {"celsius": 400, "log10_per_second": {"r²SCAN+rVV10": -5.5, "CCSD(T) on a cluster": -6.7, "HSE06-D3(BJ)": -5.3, "rev-vdW-DF2": -5.6, "RPBE": -9.8, "ωB97M-V on a cluster": -5.8}, "spread_in_decades": 1.4}]}, {"of": "From the adsorbed complex over the saddle. The molecule can desorb instead, so this doesn't rank gases by how readily they react.", "rates": [{"celsius": 100, "log10_per_second": {"r²SCAN+rVV10": -3.8, "CCSD(T) on a cluster": -5.6, "HSE06-D3(BJ)": -3.3, "rev-vdW-DF2": -3.1, "RPBE": null, "ωB97M-V on a cluster": -4.5}, "spread_in_decades": 2.5}, {"celsius": 200, "log10_per_second": {"r²SCAN+rVV10": -0.6, "CCSD(T) on a cluster": -2.0, "HSE06-D3(BJ)": -0.2, "rev-vdW-DF2": -0.1, "RPBE": null, "ωB97M-V on a cluster": -1.1}, "spread_in_decades": 1.9}, {"celsius": 300, "log10_per_second": {"r²SCAN+rVV10": 1.5, "CCSD(T) on a cluster": 0.3, "HSE06-D3(BJ)": 1.8, "rev-vdW-DF2": 1.9, "RPBE": null, "ωB97M-V on a cluster": 1.1}, "spread_in_decades": 1.6}, {"celsius": 400, "log10_per_second": {"r²SCAN+rVV10": 3.0, "CCSD(T) on a cluster": 2.0, "HSE06-D3(BJ)": 3.2, "rev-vdW-DF2": 3.3, "RPBE": null, "ωB97M-V on a cluster": 2.6}, "spread_in_decades": 1.3}]}, {"of": "Backwards from the path's end over the saddle. The molecule can desorb instead, so this doesn't rank gases by how readily they react.", "rates": [{"celsius": 100, "log10_per_second": {"r²SCAN+rVV10": -10.4, "CCSD(T) on a cluster": -13.2, "HSE06-D3(BJ)": -8.7, "rev-vdW-DF2": -9.0, "RPBE": null, "ωB97M-V on a cluster": -12.2}, "spread_in_decades": 4.5}, {"celsius": 200, "log10_per_second": {"r²SCAN+rVV10": -5.8, "CCSD(T) on a cluster": -8.0, "HSE06-D3(BJ)": -4.5, "rev-vdW-DF2": -4.7, "RPBE": null, "ωB97M-V on a cluster": -7.2}, "spread_in_decades": 3.5}, {"celsius": 300, "log10_per_second": {"r²SCAN+rVV10": -2.8, "CCSD(T) on a cluster": -4.6, "HSE06-D3(BJ)": -1.7, "rev-vdW-DF2": null, "RPBE": null, "ωB97M-V on a cluster": -3.9}}, {"celsius": 400, "log10_per_second": {"r²SCAN+rVV10": null, "CCSD(T) on a cluster": -2.2, "HSE06-D3(BJ)": 0.2, "rev-vdW-DF2": null, "RPBE": null, "ωB97M-V on a cluster": -1.7}}]}]}, "notes": ["A separate search over sites and conformers found no product of this equation alone that lies more than 0.05 eV below this path's.", "HSE06-D3(BJ)'s exact exchange is on VASP's coarser grid (PRECFOCK = Fast). "], "states": {"about": "All of these are r²SCAN+rVV10's, unless a key names another method. An atom's number is its place in the cell, and a bonded neighbour is any atom within about 1.3 times the sum of the covalent radii, which at a saddle can be a mere contact. Energies count from the surface before the step, with any arriving gas far away. An imaginary wavenumber is from DFT's curvature along a direction that the optimiser's model gave, so its size is roughly a lower limit. Stiff vibrations are the harmonic ones above 1300 cm⁻¹, of the atoms around the reacting bonds alone. A slab's gap and edges are those of the whole thin slab at its k-points, surface states and underside included, so they aren't the material's own. Where a molecule has no bound empty level, its LUMO is a state of its box. The dipole is the whole cell's, and is positive where its positive end is on top. Bader's charges are from VASP's smooth valence density, in basins that critic2 found, and in tests lay up to 0.23 e from those of our DFT code (about 6% of Si's, and 10% of H's). Bader's charges are left out where their basins were doubtful, and on a slab with covalent bonds between like atoms, where their signs can mislead. Hirshfeld's are on another scale, and are usually several times smaller. ", "in_order": [{"state": "the surface before the step", "is": "a minimum", "lengths_Å": {"Si159–Si162": 2.34}, "stiff_vibrations_per_cm": [2132, 2156, 2188, 2196, 2208, 3349], "bonded_neighbours_Å": {"Si159": "H161 1.49, H160 1.50, N134 1.71, Si162 2.34", "Si162": "H164 1.49, H165 1.49, H163 1.49, Si159 2.34"}, "hirshfeld_charges_e": {"Si159": 0.28, "Si162": 0.2}, "gap_eV": {"r²SCAN+rVV10": 3.89, "HSE06-D3(BJ)": 4.37}, "band_edges_from_the_vacuum_eV": {"r²SCAN+rVV10": {"highest_filled": -4.61, "lowest_empty": -0.72}, "HSE06-D3(BJ)": {"highest_filled": -5.21, "lowest_empty": -0.85}}, "dipole_e_Å": 0.45}, {"state": "the arriving gas", "is": "a molecule of NH₃", "lengths_Å": {"N166–H167": 1.01}, "stiff_vibrations_per_cm": [1663, 1665, 3449, 3570, 3574], "bonded_neighbours_Å": {"N166": "H168 1.01, H167 1.01, H169 1.01", "H167": "N166 1.01"}, "bader_charges_e": {"N166": -1.23, "H167": 0.41}, "hirshfeld_charges_e": {"N166": -0.3, "H167": 0.1}, "homo_lumo_gap_eV": {"r²SCAN+rVV10": 6.21, "HSE06-D3(BJ)": 6.75}}, {"state": "the adsorbed complex", "is": "a minimum off the path, the lowest that was found with the gas whole, which may lie at another site", "energy_eV": -0.36, "lengths_Å": {"N166–H167": 1.02, "H169–N141": 2.15, "H167–N152": 2.22}, "bonded_neighbours_Å": {"N141": "H147 1.02, H145 1.02, Si88 1.74", "N152": "H155 1.02, H158 1.02, Si93 1.74", "N166": "H168 1.02, H169 1.02, H167 1.02", "H167": "N166 1.02", "H169": "N166 1.02"}, "hirshfeld_charges_e": {"N141": -0.28, "N152": -0.28, "N166": -0.26, "H167": 0.08, "H169": 0.08}, "gap_eV": {"r²SCAN+rVV10": 3.92, "HSE06-D3(BJ)": 4.42}, "dipole_e_Å": 0.3}, {"state": "the path's start", "is": "a minimum", "energy_eV": -0.16, "lengths_Å": {"H167–Si162": 3.25, "Si159–N166": 3.22, "N166–H167": 1.01, "Si159–Si162": 2.33}}, {"state": "the saddle", "is": "a saddle", "energy_eV": 0.82, "lengths_Å": {"H167–Si162": 2.53, "Si159–N166": 1.86, "N166–H167": 1.04, "Si159–Si162": 3.06}, "angles_deg": {"N166–H167–Si162": 128, "Si159–Si162–H167": 47, "H167–N166–Si159": 101, "Si162–Si159–N166": 79}, "bonded_neighbours_Å": {"Si159": "H161 1.48, H160 1.49, N134 1.70, N166 1.86", "Si162": "H164 1.51, H163 1.52, H165 1.52", "N166": "H169 1.02, H167 1.04, H168 1.07, Si159 1.86", "H167": "N166 1.04"}, "bader_charges_e": {"Si159": 2.79, "Si162": 1.38, "N166": -1.58, "H167": 0.49}, "hirshfeld_charges_e": {"Si159": 0.37, "Si162": -0.05, "N166": -0.15, "H167": 0.09}, "gap_eV": {"r²SCAN+rVV10": 3.08, "HSE06-D3(BJ)": 3.35}, "dipole_e_Å": 0.02}, {"state": "the path's end", "is": "a minimum", "energy_eV": -0.78, "lengths_Å": {"H167–Si162": 1.47, "Si159–N166": 1.73, "N166–H167": 3.11, "Si159–Si162": 3.91}, "bonded_neighbours_Å": {"Si159": "H161 1.48, H160 1.49, N134 1.71, N166 1.73", "Si162": "H167 1.47, H163 1.48, H164 1.48, H165 1.49", "N166": "H169 1.01, H168 1.02, Si159 1.73", "H167": "Si162 1.47"}, "bader_charges_e": {"Si159": 2.88, "Si162": 2.57, "N166": -1.69, "H167": -0.64}, "hirshfeld_charges_e": {"Si159": 0.38, "Si162": 0.27, "N166": -0.3, "H167": -0.07}, "gap_eV": {"r²SCAN+rVV10": 3.88, "HSE06-D3(BJ)": 4.37}, "dipole_e_Å": 0.43}, {"state": "the surface after the step", "is": "a minimum", "lengths_Å": {"Si159–N166": 1.72}, "stiff_vibrations_per_cm": [1570, 2142, 2191, 3364, 3404, 3589], "bonded_neighbours_Å": {"Si159": "H161 1.49, H160 1.49, N134 1.71, N166 1.72", "N166": "H169 1.01, H168 1.02, Si159 1.72"}, "bader_charges_e": {"Si159": 2.89, "N166": -1.7}, "hirshfeld_charges_e": {"Si159": 0.38, "N166": -0.31}, "gap_eV": {"r²SCAN+rVV10": 3.88, "HSE06-D3(BJ)": 4.33}, "band_edges_from_the_vacuum_eV": {"r²SCAN+rVV10": {"highest_filled": -4.52, "lowest_empty": -0.64}, "HSE06-D3(BJ)": {"highest_filled": -5.13, "lowest_empty": -0.8}}, "dipole_e_Å": 0.53}, {"state": "the leaving gas", "is": "a molecule of SiH₄", "lengths_Å": {"H167–Si162": 1.48}, "stiff_vibrations_per_cm": [2233, 2242, 2243, 2244], "bonded_neighbours_Å": {"Si162": "H163 1.48, H165 1.48, H164 1.48, H167 1.48", "H167": "Si162 1.48"}, "bader_charges_e": {"Si162": 2.6, "H167": -0.65}, "hirshfeld_charges_e": {"Si162": 0.29, "H167": -0.07}, "homo_lumo_gap_eV": {"r²SCAN+rVV10": 8.76, "HSE06-D3(BJ)": 9.01}}]}, "structures": {"about": "Positions in Å of the reacting groups and the atoms that hold them, with the vacuum along +z. The slab is periodic in its plane, so two bonded atoms may be printed a cell apart. The minima and saddles are r²SCAN+rVV10's.", "the path's start": "N134 1.99 8.94 14.43; Si159 1.60 9.38 16.05; H160 1.99 10.79 16.32; H161 0.11 9.36 16.30; Si162 2.56 7.84 17.51; H163 3.76 7.18 16.92; H164 2.91 8.42 18.84; H165 1.59 6.74 17.78; N166 4.68 9.93 16.81; H167 5.33 9.21 16.50; H168 4.67 10.66 16.10; H169 5.05 10.33 17.66", "the saddle": "N134 1.99 8.97 14.46; Si159 2.10 9.56 16.05; H160 1.39 10.87 16.08; H161 1.49 8.81 17.17; Si162 3.60 7.05 16.97; H163 4.73 6.04 17.01; H164 3.22 7.08 18.43; H165 2.48 6.16 16.45; N166 3.77 10.27 16.44; H167 4.35 9.41 16.45; H168 4.08 11.02 15.73; H169 3.80 10.68 17.37", "the path's end": "N134 1.98 8.98 14.47; Si159 2.21 9.61 16.04; H160 1.40 10.86 16.17; H161 1.71 8.66 17.07; Si162 4.58 6.72 17.18; H163 5.73 7.06 16.32; H164 4.56 7.58 18.39; H165 4.74 5.31 17.64; N166 3.87 9.89 16.40; H167 3.30 6.83 16.45; H168 4.29 10.68 15.90; H169 4.13 9.93 17.38"}, "run_times": ["search for the lowest product with the learned potential PET-MAD and D3(BJ), 2 runs (169 to 170 atoms): 575 to 1,370 s each on 16 vCPUs (AMD EPYC, Intel Xeon).", "first guesses at the step's saddles with the learned potential PET-MAD and D3(BJ), 2 runs (169 to 170 atoms): 686 to 901 s each on 16 vCPUs (AMD EPYC).", "relaxations with a learned potential, and not DFT, 3 runs (164 to 169 atoms): 30 to 70 s each on one shared H100.", "checks of the proposed structures with the learned potential PET-MAD and D3(BJ), 3 runs (169 to 170 atoms): 47 to 209 s each on 8 vCPUs (Intel Xeon).", "search for the step's paths with the learned potential PET-MAD and D3(BJ) (169 atoms): 13,708 s on 16 vCPUs (AMD EPYC).", "searches for saddles and their ends with a learned potential, and not DFT, 3 runs (169 atoms): 30 to 588 s each on one shared H100.", "single points of a molecule or a capped cluster in HSE06-D3(BJ), ωB97M-V, r²SCAN+rVV10, in a triple-zeta basis, in PySCF, 7 runs (4 to 14 atoms): 7 to 75 s each on 8 vCPUs (AMD EPYC, Intel Xeon).", "CCSD(T) of a molecule or a capped cluster in a triple-zeta basis, with MP2 in a quadruple-zeta one, in PySCF, 7 runs (4 to 14 atoms): 7 to 61 s each on 8 vCPUs (AMD EPYC, Intel Xeon)."]}